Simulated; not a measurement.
{"material": "amorphous Y₃₉Si₃₃Al₂₈ oxide", "family": "silicate glasses and oxynitrides", "design": {"base": "Al", "second": "Y", "second_percent": 39, "third": "Si", "third_percent": 33, "fourth": null, "fourth_percent": 0, "nitrogen": 0}, "nominal_atomic_percent": {"Al": 10.51, "O": 62.48, "Si": 12.38, "Y": 14.63}, "method": "One cell of this glass, which learned potentials quenched from the melt and DFT then relaxed. One cell's values scatter about the glass's. Springs kept the hot anions from pairing. So fast a quench leaves more disorder than a real glass has, and the composition may really crystallise or unmix. VASP then calculated the cells in r²SCAN+rVV10 at one k-point, without spin. A cell counts as relaxed if no force is over 0.15 eV/Å. A learned potential proposes how the ions follow a strain or a field, and directions in which it slides are pinned. That can leave one cell's modulus a fifth too high. The moduli are Voigt's averages, an upper bound. Neighbours are counted within 1.32 times the cation's usual distance to its three nearest anions, and their means are over the cations. The mean bond length averages each kind of bond's median. The formation energy is from the elements' crystals and molecules, whose runs had their own cutoff and k-meshes, with no correction. The electrons' responses are plain r²SCAN's. The spectrum is of independent electrons on a finer mesh, with the empty bands raised by HSE06's shift. Tauc's line is fitted where α is 30,000 to 200,000 per cm, and no gap is given where it ends well below the cells' lowest transitions. The index is at 633 nm, from ε∞ in a finite field, with that spectrum's dispersion.", "check_against_measurements": {"summary": "Against measurements on dense films and bulk glasses of oxides and oxynitrides, this method's mean error, and its root-mean-square error in a change, were: density 1% low and 5% (45 cases); Young's modulus 18% low and 21% (29 cases); index 1% high and 3% (34 cases); dielectric constant κ 3% low and 37% (76 cases); Tauc gap 13% low and 23% (31 cases, and 1 with no value). Over amorphous materials of all sorts, they were 1% high and 2% for 50 bond lengths, and 1% high and 13% for 53 coordination numbers. No formation energy or thermal conductivity was compared.", "properties": {"density": {"bar": "met", "least_change_taken_as_resolved": "12%"}, "Young's modulus": {"bar": "missed, with an error in a change of 21% (23% among films), against a bar of 11% and 64% for predicting no change", "least_change_taken_as_resolved": "26%"}, "refractive index": {"bar": "missed, with an error in a change of 4.1% among films, against a bar of 3.5% and 19% for predicting no change", "least_change_taken_as_resolved": "7%"}, "dielectric constant κ": {"bar": "missed, with an error in a change of 37% (45% among films), against a bar of 15% and 90% for predicting no change", "least_change_taken_as_resolved": "45%"}, "Tauc gap": {"bar": "missed, with an error in a change of 23%, against a bar of 9% and 39% for predicting no change", "least_change_taken_as_resolved": "26%"}, "mean bond length": {"bar": "missed, with an error in a change of 2.7% among films, against a bar of 2% and 22% for predicting no change", "least_change_taken_as_resolved": "4%"}, "mean coordination number": {"bar": "missed, with an error in a change of 13% (15% among films), against a bar of 10% and 69% for predicting no change", "least_change_taken_as_resolved": "17%"}}}, "atoms_in_the_cell": {"Al": 10, "O": 60, "Si": 12, "Y": 14}, "density_g_per_cm3": 3.735, "youngs_modulus_gpa": 107.396, "mean_coordination": 4.972, "mean_bond_length_angstrom": 2.004, "formation_energy_ev_per_atom": -3.399, "static_dielectric_constant": 9.634, "refractive_index": 1.737, "tauc_gap_ev": 6.189, "bulk_modulus_gpa": 97.103, "shear_modulus_gpa": 40.814, "electronic_dielectric_constant": 2.96, "hse06_gap_between_levels_at_gamma_ev": 5.057, "failures": [], "structure_from_the_learned_potential": {"cubic_cell_side_angstrom": 10.78, "positions_angstrom": {"Al": [[8.242, 5.682, 8.675], [4.556, 1.018, 3.555], [4.715, 10.02, 1.112], [4.416, 9.385, 8.413], [7.854, 1.693, 0.718], [9.917, 2.996, 5.611], [3.613, 5.942, 4.961], [4.786, 3.311, 5.356], [1.005, 9.675, 5.983], [0.033, 9.995, 3.564]], "O": [[3.814, 0.067, 4.859], [2.51, 6.624, 0.223], [7.615, 1.338, 2.372], [1.589, 1.449, 0.509], [9.001, 4.725, 2.487], [3.104, 5.52, 6.559], [4.092, 4.459, 4.231], [5.557, 2.307, 4.144], [9.42, 9.138, 3.013], [6.753, 7.713, 2.843], [8.004, 8.521, 9.563], [5.469, 4.814, 1.2], [9.678, 1.572, 6.667], [7.733, 0.167, 5.197], [9.672, 6.635, 8.305], [8.008, 0.384, 10.27], [1.789, 0.351, 6.499], [0.299, 0.251, 9.274], [5.025, 4.051, 9.358], [8.344, 3.999, 8.146], [3.401, 8.955, 9.772], [4.3, 8.179, 1.362], [7.417, 7.967, 5.178], [0.507, 2.753, 9.115], [2.28, 4.05, 0.353], [2.5, 6.754, 3.876], [5.22, 10.336, 2.839], [8.14, 3.408, 5.714], [1.469, 9.21, 4.327], [6.041, 10.012, 8.902], [2.768, 1.734, 8.938], [0.344, 6.977, 2.329], [0.805, 8.42, 7.147], [6.984, 1.931, 7.825], [6.626, 2.726, 10.769], [1.758, 5.356, 8.796], [6.476, 9.399, 0.699], [4.958, 6.898, 10.006], [5.798, 4.0, 6.637], [0.337, 3.983, 6.42], [3.573, 2.327, 6.231], [9.351, 2.465, 0.324], [8.825, 10.038, 7.467], [9.861, 2.704, 3.91], [6.971, 6.394, 7.715], [4.843, 7.2, 4.673], [10.269, 10.3, 5.278], [7.023, 5.546, 4.192], [4.75, 0.651, 0.149], [2.885, 10.15, 1.787], [4.881, 8.093, 7.379], [7.303, 5.331, 10.201], [8.867, 7.053, 1.115], [0.726, 0.592, 2.736], [0.211, 8.212, 10.744], [0.129, 5.519, 0.203], [4.211, 0.087, 7.494], [1.458, 4.608, 2.933], [3.207, 1.797, 2.602], [0.019, 6.244, 4.712]], "Si": [[3.329, 0.686, 6.293], [10.443, 7.001, 0.8], [6.105, 4.249, 10.577], [3.701, 7.658, 10.698], [6.417, 7.022, 4.301], [1.07, 6.071, 3.484], [1.671, 5.337, 10.41], [7.161, 9.805, 10.065], [2.077, 0.756, 1.876], [7.26, 3.337, 7.087], [9.019, 0.169, 6.134], [1.338, 1.443, 9.671]], "Y": [[9.258, 1.861, 8.921], [10.556, 3.39, 1.898], [7.679, 3.359, 3.573], [4.889, 5.923, 7.987], [3.448, 8.828, 3.523], [7.087, 8.491, 7.283], [3.536, 3.998, 2.085], [5.068, 1.651, 9.161], [7.474, 10.064, 3.235], [0.531, 6.214, 6.965], [8.974, 6.781, 3.354], [2.023, 3.44, 7.644], [6.682, 7.084, 0.73], [10.269, 8.944, 8.912]]}}, "structure_relaxed_by_dft": {"cubic_cell_side_angstrom": 10.772, "positions_angstrom": {"Al": [[8.237, 5.681, 8.67], [4.558, 1.022, 3.554], [4.715, 10.019, 1.123], [4.402, 9.375, 8.404], [7.851, 1.688, 0.712], [9.911, 2.992, 5.609], [3.61, 5.947, 4.956], [4.785, 3.318, 5.347], [1.003, 9.685, 5.981], [0.032, 9.993, 3.565]], "O": [[3.811, 0.074, 4.857], [2.515, 6.601, 0.248], [7.602, 1.335, 2.364], [1.575, 1.445, 0.513], [9.02, 4.722, 2.501], [3.081, 5.524, 6.55], [4.084, 4.463, 4.227], [5.557, 2.311, 4.142], [9.418, 9.129, 3.01], [6.739, 7.72, 2.848], [7.99, 8.508, 9.565], [5.473, 4.801, 1.199], [9.654, 1.571, 6.662], [7.712, 0.164, 5.179], [9.663, 6.639, 8.287], [8.006, 0.385, 10.255], [1.776, 0.381, 6.491], [0.299, 0.252, 9.265], [5.029, 4.05, 9.342], [8.323, 3.998, 8.146], [3.376, 8.933, 9.753], [4.304, 8.177, 1.36], [7.439, 7.923, 5.184], [0.506, 2.758, 9.109], [2.279, 4.026, 0.357], [2.503, 6.754, 3.863], [5.215, 10.332, 2.843], [8.141, 3.426, 5.706], [1.472, 9.212, 4.327], [6.02, 9.995, 8.908], [2.77, 1.741, 8.932], [0.344, 6.965, 2.323], [0.816, 8.427, 7.146], [6.971, 1.925, 7.8], [6.642, 2.722, 10.738], [1.767, 5.357, 8.794], [6.475, 9.404, 0.716], [4.953, 6.89, 9.998], [5.791, 4.009, 6.627], [0.335, 3.982, 6.419], [3.581, 2.337, 6.234], [9.356, 2.456, 0.333], [8.803, 10.018, 7.454], [9.855, 2.674, 3.91], [6.955, 6.38, 7.713], [4.841, 7.2, 4.678], [10.257, 10.295, 5.275], [6.992, 5.524, 4.164], [4.747, 0.657, 0.154], [2.881, 10.136, 1.783], [4.869, 8.082, 7.367], [7.304, 5.329, 10.197], [8.855, 7.047, 1.124], [0.727, 0.603, 2.743], [0.22, 8.191, 10.724], [0.125, 5.505, 0.198], [4.202, 0.084, 7.487], [1.456, 4.599, 2.936], [3.204, 1.795, 2.604], [0.024, 6.245, 4.714]], "Si": [[3.324, 0.698, 6.288], [10.431, 6.987, 0.798], [6.109, 4.243, 10.563], [3.693, 7.649, 10.695], [6.413, 7.009, 4.299], [1.072, 6.067, 3.48], [1.672, 5.32, 10.412], [7.15, 9.799, 10.064], [2.079, 0.756, 1.877], [7.251, 3.339, 7.071], [8.997, 0.166, 6.123], [1.341, 1.446, 9.663]], "Y": [[9.252, 1.875, 8.916], [10.565, 3.36, 1.91], [7.685, 3.354, 3.554], [4.868, 5.917, 7.98], [3.454, 8.823, 3.53], [7.081, 8.473, 7.278], [3.54, 3.999, 2.084], [5.071, 1.648, 9.144], [7.468, 10.049, 3.213], [0.549, 6.224, 6.958], [8.971, 6.774, 3.369], [2.027, 3.446, 7.633], [6.679, 7.085, 0.731], [10.263, 8.944, 8.91]]}}, "run_times": ["melt and quench on the learned potential PET-MAD-S 1.6 (with VASP's single points, to correct its pressure), 6 runs (96 to 101 atoms): 2,852 to 7,484 s each on 4 vCPUs (AMD EPYC, Intel Xeon).", "r²SCAN+rVV10 relaxation in VASP, 6 runs (96 to 101 atoms): 209 to 759 s each on 16 vCPUs (AMD EPYC, Intel Xeon).", "r²SCAN response to a field in VASP, 4 runs (96 to 101 atoms): 828 to 1,601 s each on 16 vCPUs (AMD EPYC, Intel Xeon).", "r²SCAN+rVV10 force constants in VASP, 4 runs (96 to 101 atoms): 436 to 620 s each on 16 vCPUs (AMD EPYC, Intel Xeon).", "r²SCAN+rVV10 elastic constants in VASP, 6 runs (96 to 101 atoms): 664 to 1,549 s each on 16 vCPUs (AMD EPYC, Intel Xeon).", "HSE06 levels in VASP, 4 runs (96 to 101 atoms): 127 to 545 s each on 16 vCPUs (AMD EPYC, Intel Xeon).", "r²SCAN optical spectrum in VASP, 4 runs (96 to 101 atoms): 595 to 770 s each on 16 vCPUs (AMD EPYC, Intel Xeon)."]}